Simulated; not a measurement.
{"formula": "HfO2", "space_group": "P2_1/c", "property": "point defect", "of": {"defect": "Ti on Hf's site"}, "method": {"name": "r²SCAN supercell at one k-point, searched from several starting structures in PBEsol, relaxed in VASP, given its energies by single points in our DFT code, corrected for its size, and set against HSE06's band edges, with VASP's changes of energy in a larger supercell of 144 atoms", "program": "VASP 6.6.1 for the supercells' structures, with our DFT code for their energies, our DFT code for the band edges and the permittivity, and pydefect 0.10.1 for the correction", "known_error": "This sort of defect wasn't checked systematically, but donors' levels deeper than 0.1 eV were 0.4 eV from measured ones on average, and anion vacancies' 0.6 eV; formation energies were 0.5 eV off for Schottky and Frenkel pairs, nearly all in halides, and a like calculation of neutral oxygen vacancies was 0.8 eV off; those tests had no larger supercell. This method failed a later check on 3d metals on a host atom's site, though it would have passed without the cases in Ge. It missed 8 of 35 measured levels, and we allowed at most a fifth. With each missed one put at a band edge, it was off by 19% of the gap on average, and a guess of mid-gap by 23%. That leaves out 10 more, which it hadn't been run for. Of the 19 in hosts other than Ge it missed 1, and was off by 10%, against that guess's 24%. All those tests but the oxygen vacancies' had VASP's energies for the supercells, and not our DFT code's. The cells weren't relaxed again in our DFT code, which would usually change the energies only slightly. A capture's relaxation and emission peak are more sensitive to that."}, "notes": ["Charges from +2 to −2 were calculated, in a supercell of 72 atoms whose images lie 9.5 Å apart. There, at one mean-value k-point, away from Γ, VASP relaxed 45 defect structures with PBEsol, and then, with r²SCAN, the best at each charge that the defect held. A relaxation stops, often at its first step in the second functional, once it is predicted to gain under 4 meV more in the first or 8 meV in the second, and that gain is counted. One that runs out of steps may have up to 50 meV left. The size correction (after Kumagai and Oba) uses a static permittivity of 15 to 20 by axis.", "Where Ti has a partly filled d or f shell, its levels are less sure, since r²SCAN misplaces such a shell.", "The remaining notes are on the crystal's structure and ground state.", "The gap in r²SCAN is typically 20 to 30% too narrow, by our tests."], "caution": "Some of these results are doubtful; see the notes after them.", "structure": {"cell": {"a": 5.115, "b": 5.181, "c": 5.296, "beta": 99.48}, "sites": [["Hf", "4e", 0.2238, 0.0419, 0.2918], ["O", "4e", 0.0519, 0.7424, 0.5216], ["O", "4e", 0.4302, 0.1667, 0.6556]], "relaxed_in": "r²SCAN", "starting_structure": "a measured one from the Crystallography Open Database"}, "values": {"host_band_gap_eV": 5.69, "stable_charges": [0, -1, -2], "further_charges_may_be_stable": true, "transition_levels": [{"charges": "0/-1", "above_valence_band_eV": 4.01, "below_conduction_band_eV": 1.68}, {"charges": "-1/-2", "above_valence_band_eV": 5.11, "below_conduction_band_eV": 0.57}], "formation_energy_with_fermi_level_at_valence_band_top_eV": {"0": 0.44, "-1": 4.45, "-2": 9.56}, "formation_energy_with_fermi_level_in_mid_gap_eV": 0.44, "growth_for_these_energies": {"favours_the_defect": "most", "chemical_potentials_from_elements_at_0_K_eV": {"Ti": -1.98, "Hf": -3.4}, "in_equilibrium_with": ["solid TiO₂ from the Materials Project"]}, "unpaired_electrons": {"0": 0, "-1": 1, "-2": 2}}, "ground_state": {"method": "r²SCAN", "program": "our DFT code", "energy_above_hull_meV_per_atom": 0, "magnetic_order": "none"}, "notes_on_the_results": {"notes": ["Aligned by the mean electrostatic potential, HSE06's valence-band top lies 0.69 eV below r²SCAN's, and its conduction-band bottom 0.45 eV above r²SCAN's, whose gap is 4.55 eV with the supercell's settings. These values leave out spin–orbit coupling, which hardly changes the ground state's gap. Unless it is said below, a deep level stays put while those edges move, so its depth changes by that edge's shift.", "The formation energies and levels are from single points in our DFT code with r²SCAN, at the same k-point, on the structures that VASP relaxed: the perfect cell's and the defect's at charges of +2, 0, −1 and −2, and also as the trapped hole distorts it. The elements' energies are our DFT code's too, as the chemical potentials are. The structures, the spins, the orbitals that decide which states count, the changes in the larger supercell and the relaxation that follows a capture are VASP's. So are r²SCAN's own gap and band edges above, and the energy by which the perfect crystal traps a carrier, which therefore compares only roughly with the energies here.", "With r²SCAN, VASP also relaxed the states that are stable or nearly so in a larger supercell, of 144 atoms whose images lie 12.4 Å apart, and corrected them likewise. That changed their energies by +0.06 eV at +2, +0.01 eV at +1 with the hole trapped, 0.00 eV at 0, +0.02 eV at −1 and +0.02 eV at −2. The results include those changes, while the structures, the relaxation that follows a capture and any other state's energy are the first cell's. Counting from the valence-band top, the first cell alone gave (+2/0) at 0.59 eV; (0/−1) at 3.99 eV; (−1/−2) at 5.11 eV. Not all of that is settled.", "At a charge of 0, it has 7 O at 1.89 to 2.33 Å, where Hf had 7 O at 2.04 to 2.25 Å. At a charge of −1, with one unpaired electron and 94% of the atoms' spin on one Ti, it has 7 O at 2.03 to 2.32 Å, where Hf had 7 O at 2.04 to 2.25 Å. At a charge of +2, it has 7 O at 1.93 to 2.24 Å, where Hf had 7 O at 2.04 to 2.25 Å, and one O atom has moved 0.9 Å off its site. At a charge of −2, with two unpaired electrons and 85% of the atoms' spin on one Ti, it has 7 O at 2.12 to 2.34 Å, where Hf had 7 O at 2.04 to 2.25 Å.", "No figures are given for its capture of a hole at a charge of −1, since this study doesn't settle them.", "At a charge of +2, but for the move of the valence-band top to HSE06's, holes are bound hardly more deeply than in the perfect crystal, if at all, and may lie on the host. So that charge isn't counted. The charge +1 misses being stable by 0.12 eV. But its hole is taken to move with the valence-band top from r²SCAN to HSE06, which adds 0.69 eV, while those at +2 aren't, in much the same structure. So it may be stable, and its energy and levels aren't settled. Whether a charge more positive than 0 is stable isn't known, since that turns on an energy that this method can't give.", "These numbers aren't settled, and are only for information. With the Fermi level at the valence-band top, the formation energy came out at −0.67 eV at a charge of +2 and 0.01 eV at +1. A localised carrier's energy is from an orbital of the distorted cell without it, and moves with its band edge from r²SCAN to HSE06. Counted from the valence-band top, the runs put the level (+2/0) at 0.55 eV.", "O₂ is taken as no richer than at 1000 K and 1 bar, and all else is at 0 K. With the Fermi level less than 1.24 eV below the conduction-band bottom its energy is below zero, so it would form until it had pushed the Fermi level back.", "Each charge's spin was chosen in PBEsol, at a k-point that splits degenerate levels, so a higher one may be the true one. An electron that might trap itself beside it wasn't sought. This Ti has no valence electron left to give once the defect's charge is 0, so at +2 the further holes are on the host's atoms, some of which may have formed a new bond. Only the nearest neighbours are listed, so longer bonds may be left out. HSE06 often makes so wide a gap too narrow, by a few tenths of an eV or, in the widest, by over 2 eV, so levels may lie further from one edge or both than is given, and one just inside the true gap may be missed. The edges' error also passes into the formation energies of charged states, and of those with a shallow or localised carrier."]}, "run_times": {"this_property": ["Our DFT code, r²SCAN single point, 7 runs: from 15 s (12 atoms, 72 k-points) to 2.7 min (72 atoms, 1 k-point, spin-polarised, charged cell) on 4 vCPUs (Intel Xeon), summing to 8.2 min.", "Our DFT code, HSE06 single point with band energies (12 atoms, 40 k-points, bands at 5 k-points): 63 s on 16 vCPUs (Intel Xeon).", "Our DFT code, r²SCAN single point with band energies, 2 runs (12 atoms, 126 k-points): 9 s (bands at 16 k-points) and 15 s (bands at 4 k-points) on 4 vCPUs (Intel Xeon).", "Our DFT code, r²SCAN DFPT Γ-point phonons, permittivity and Born charges with their ground state (12 atoms, 72 k-points, further k-points of its own for the field's response): 29 s on 16 vCPUs (Intel Xeon).", "pydefect, finite-size charge corrections, 59 runs: 2 to 5 s each on 4 vCPUs, summing to 2.4 min.", "Its runs, timed or not, include those on the perfect crystal, and any on an element, but not those behind its hull of competing phases."]}}